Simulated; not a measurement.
{"material": "amorphous HfZnO₃ on Si", "family": "amorphous insulators on silicon, germanium and other cubic channels", "design": {"channel": "Si", "host": "Hf", "guest": "Zn", "share": 0.5, "nitrogen": 0}, "what": "one periodic stack of amorphous HfZnO₃ and Si(001), with two interfaces", "formula": "Hf25Zn25O91Si88", "method": "A stack is periodic, with two abrupt interfaces on Si(001), and has no native oxide, interlayer, hydrogen or fixed charge. The insulator has just enough extra anions to take the electrons of the faces' cut bonds. The insulator was melted and quenched between the faces by the learned potential PET-MAD, with every mass set to 25 u, under restraints that keep the channel whole, its back bonds free of anions, the anions apart and the film unpolarised. Then r²SCAN relaxed it for up to about eight steps at one k-point, with the channel's inner planes held, and lined up the two sides by the potentials at their atoms. The insulator's edges are medians over 6 cells of the glass alone, which PET-MAD quenched and r²SCAN relaxed. They are from PBE0 with 1/ε∞ of exact exchange, in one snapshot of PET-MAD's zero-point and 300 K vibrations. The channel's edges are HSE06's at r²SCAN's lattice, with the valence edge raised as spin–orbit coupling raises r²SCAN's. The code is our DFT code, but for the channel's lattice and spin–orbit shift and the glass's ε∞, which are VASP's.", "check_against_measurements": {"summary": "This method failed its check, against internal photoemission from one group on 12 channels and photoemission from seven groups on silicon. Between channels, a change in the insulator's conduction edge over the channel's valence edge was 0.68 eV off (root mean square), where 0.5 was allowed and predicting no change gives 0.70. A change of insulator was 0.69 eV off for electrons, against 0.64, and 0.87 for holes, against 0.92. Without silica, both were about twice as far off as predicting no change. Against internal photoemission, the conduction edges of insulators other than silica lay 0.5 eV too low on silicon, on average, and 0.5 eV too high on germanium. Barriers for holes were 0.7 eV too high on average, and Al₂O₃'s and HfO₂'s on silicon 0.9 to 2.3 eV too high. Nine of the alloy channels weren't compared, SiGe among them. The channel's gap, which the barrier for electrons subtracts, is unchecked, as are the density, the permittivity and the bonds.", "properties": {}}, "caveats": ["The potential feels no long-range field, and it sets where the ions near the interface end up, and so the interface's dipole. Melting eight pairs again in r²SCAN moved their mean barriers by up to 0.7 eV, and the standard errors leave that out.", "A stack has a gap if r²SCAN gives it over 0.3 eV at its one k-point. The others are averaged in, and the mean is unsound if they are the majority.", "By our own rule, a cell is partly crystallised if its cations' strongest Bragg peak is over half a perfect crystal's. Glassy ones have 0.15 to 0.4 of it, and some lie between.", "The hybrid's gaps of these glasses can miss those of real films by about 2 eV either way. Silica's is 9.9 eV against a measured 8.9 (Afanas'ev and Stesmans, 2000)."], "against_photoemission": "This very pair wasn't compared. In the check's Al₂Hf₂O₇ on Si, the insulator's conduction edge over the channel's valence edge is 0.76 eV below one group's measured value, and the barrier for holes is 1.77 eV above one group's measured value. In the check's HfO₂ on Si, the insulator's conduction edge over the channel's valence edge is 0.65 eV below the median of 3 series of measurements (whose values span 0.1 eV), and the barrier for holes is 1.12 eV above the median of 6 series of measurements (whose values span 0.6 eV). In the check's Hf₀.₇Si₀.₃O₂ on Si, the insulator's conduction edge over the channel's valence edge is 0.37 eV below the median of 2 series of measurements (whose values span 0.5 eV), and the barrier for holes is 1.20 eV above the median of 2 series of measurements (whose values span 0.6 eV). In the check's Hf₀.₉Si₀.₁O₂ on Si, the insulator's conduction edge over the channel's valence edge is 0.25 eV below one group's measured value, and the barrier for holes is 0.63 eV above one group's measured value. This design may miss by another amount.", "this_stack": {"electron_barrier_ev": 0.291, "hole_barrier_ev": 3.603, "r2scan_gap_at_one_k_point_ev": 0.304}, "mean_of_all_stacks": {"electron_barrier_ev": 0.668, "hole_barrier_ev": 3.225, "percent_with_a_gap": 100.0}, "partly_crystallised": false, "strongest_bragg_peak_of_the_cations": 0.208, "mean_atom_of_the_channel_faces": {"bonds_to_insulator_anions": 2.125, "bonds_to_insulator_cations": 0.0, "bonds_along_the_face": 0.0, "share_with_under_four_bonds": 0.0}, "largest_force_left_ev_angstrom": 0.19, "quench_ps": 14.1, "structure_from_learned_potential": {"lattice_angstrom": [[10.88, 0.0, 0.0], [0.0, 10.88, 0.0], [0.0, 0.0, 31.74]], "sites_fractional": [["Si", 0.9598, 0.9789, 0.4317], ["Si", 0.2852, 0.2644, 0.4258], ["Si", 0.0203, 0.5149, 0.4235], ["Si", 0.2343, 0.7243, 0.428], ["Si", 0.5207, 0.0101, 0.4237], ["Si", 0.7182, 0.2274, 0.4291], ["Si", 0.4921, 0.4748, 0.4314], ["Si", 0.7539, 0.7655, 0.443], ["Si", 0.1316, 0.3692, 0.3858], ["Si", 0.3792, 0.1207, 0.3818], ["Si", 0.1179, 0.875, 0.3902], ["Si", 0.3806, 0.6191, 0.3876], ["Si", 0.6261, 0.3741, 0.3849], ["Si", 0.868, 0.1239, 0.3871], ["Si", 0.634, 0.866, 0.3853], ["Si", 0.8669, 0.6313, 0.3878], ["Si", 0.9983, 0.2478, 0.3443], ["Si", 0.244, 0.9958, 0.344], ["Si", 0.9976, 0.75, 0.344], ["Si", 0.2529, 0.499, 0.3429], ["Si", 0.5019, 0.2509, 0.3411], ["Si", 0.7481, 0.9992, 0.3423], ["Si", 0.5, 0.7489, 0.3439], ["Si", 0.7516, 0.5018, 0.3435], ["Si", 0.125, 0.125, 0.2999], ["Si", 0.375, 0.375, 0.2999], ["Si", 0.125, 0.625, 0.2999], ["Si", 0.375, 0.875, 0.2999], ["Si", 0.625, 0.125, 0.2999], ["Si", 0.875, 0.375, 0.2999], ["Si", 0.625, 0.625, 0.2999], ["Si", 0.875, 0.875, 0.2999], ["Si", 0.0, 0.0, 0.2571], ["Si", 0.25, 0.25, 0.2571], ["Si", 0.0, 0.5, 0.2571], ["Si", 0.25, 0.75, 0.2571], ["Si", 0.5, 0.0, 0.2571], ["Si", 0.75, 0.25, 0.2571], ["Si", 0.5, 0.5, 0.2571], ["Si", 0.75, 0.75, 0.2571], ["Si", 0.125, 0.375, 0.2142], ["Si", 0.375, 0.125, 0.2142], ["Si", 0.125, 0.875, 0.2142], ["Si", 0.375, 0.625, 0.2142], ["Si", 0.625, 0.375, 0.2142], ["Si", 0.875, 0.125, 0.2142], ["Si", 0.625, 0.875, 0.2142], ["Si", 0.875, 0.625, 0.2142], ["Si", 0.0, 0.25, 0.1714], ["Si", 0.25, 0.0, 0.1714], ["Si", 0.0, 0.75, 0.1714], ["Si", 0.25, 0.5, 0.1714], ["Si", 0.5, 0.25, 0.1714], ["Si", 0.75, 0.0, 0.1714], ["Si", 0.5, 0.75, 0.1714], ["Si", 0.75, 0.5, 0.1714], ["Si", 0.125, 0.125, 0.1285], ["Si", 0.375, 0.375, 0.1285], ["Si", 0.125, 0.625, 0.1285], ["Si", 0.375, 0.875, 0.1285], ["Si", 0.625, 0.125, 0.1285], ["Si", 0.875, 0.375, 0.1285], ["Si", 0.625, 0.625, 0.1285], ["Si", 0.875, 0.875, 0.1285], ["Si", 0.9985, 0.0046, 0.0837], ["Si", 0.2491, 0.25, 0.0817], ["Si", 0.007, 0.4946, 0.0849], ["Si", 0.2542, 0.7437, 0.0884], ["Si", 0.4898, 0.0074, 0.0866], ["Si", 0.7521, 0.2531, 0.0822], ["Si", 0.5073, 0.4928, 0.0836], ["Si", 0.7474, 0.7531, 0.0858], ["Si", 0.1272, 0.3714, 0.0356], ["Si", 0.3743, 0.1269, 0.0368], ["Si", 0.1326, 0.8714, 0.0486], ["Si", 0.3731, 0.614, 0.0447], ["Si", 0.6356, 0.3828, 0.0345], ["Si", 0.8774, 0.1295, 0.0367], ["Si", 0.6096, 0.8775, 0.0469], ["Si", 0.8887, 0.6346, 0.0465], ["Si", 0.9825, 0.2747, 0.9885], ["Si", 0.2989, 0.9913, 0.9812], ["Si", 0.0397, 0.7324, 0.0049], ["Si", 0.2383, 0.5217, 0.9957], ["Si", 0.529, 0.2265, 0.9942], ["Si", 0.7194, 0.0114, 0.0048], ["Si", 0.4581, 0.7722, 0.0067], ["Si", 0.7929, 0.5108, 0.9976], ["Zn", 0.875, 0.4542, 0.9168], ["O", 0.5003, 0.2716, 0.7703], ["O", 0.2923, 0.4958, 0.9473], ["O", 0.2273, 0.8091, 0.6993], ["Zn", 0.9673, 0.6237, 0.4976], ["Zn", 0.1873, 0.3855, 0.6691], ["O", 0.5178, 0.9635, 0.8749], ["O", 0.7383, 0.8456, 0.728], ["Hf", 0.356, 0.2875, 0.8163], ["O", 0.4247, 0.4677, 0.8025], ["Hf", 0.671, 0.5078, 0.6789], ["O", 0.3167, 0.102, 0.8194], ["Hf", 0.9986, 0.5949, 0.8438], ["O", 0.4744, 0.2205, 0.6685], ["O", 0.6948, 0.3556, 0.6401], ["O", 0.7077, 0.1053, 0.766], ["O", 0.1679, 0.2093, 0.6735], ["O", 0.2091, 0.2886, 0.7741], ["O", 0.8509, 0.8823, 0.4455], ["O", 0.8139, 0.677, 0.4822], ["Hf", 0.515, 0.6255, 0.5947], ["Zn", 0.2128, 0.594, 0.9035], ["Hf", 0.6352, 0.7644, 0.7709], ["Zn", 0.1086, 0.1787, 0.7347], ["O", 0.6682, 0.3507, 0.7201], ["O", 0.4664, 0.2514, 0.5333], ["O", 0.0201, 0.2302, 0.9401], ["O", 0.4614, 0.9731, 0.4711], ["O", 0.3836, 0.3715, 0.4403], ["O", 0.7444, 0.4454, 0.5429], ["O", 0.4751, 0.2559, 0.9467], ["O", 0.6308, 0.1172, 0.9829], ["O", 0.5686, 0.4515, 0.8898], ["O", 0.4391, 0.7288, 0.6414], ["O", 0.9652, 0.3191, 0.5585], ["Zn", 0.3291, 0.1227, 0.6756], ["O", 0.3302, 0.858, 0.0032], ["O", 0.9804, 0.4919, 0.7907], ["Hf", 0.8173, 0.7893, 0.9308], ["O", 0.2611, 0.1894, 0.47], ["Zn", 0.3451, 0.3284, 0.567], ["O", 0.7176, 0.5759, 0.7388], ["O", 0.7948, 0.2935, 0.9088], ["O", 0.9766, 0.541, 0.6035], ["O", 0.9254, 0.2029, 0.7378], ["O", 0.4876, 0.5226, 0.6822], ["Hf", 0.6386, 0.6091, 0.8691], ["O", 0.1314, 0.6263, 0.9849], ["O", 0.2013, 0.3516, 0.6007], ["O", 0.2703, 0.8146, 0.7882], ["O", 0.0959, 0.9537, 0.8564], ["Zn", 0.1011, 0.3112, 0.8882], ["O", 0.3861, 0.6813, 0.5487], ["O", 0.2725, 0.3331, 0.8716], ["O", 0.6276, 0.6024, 0.8075], ["O", 0.1211, 0.6249, 0.4411], ["O", 0.8166, 0.5563, 0.865], ["Zn", 0.2933, 0.0404, 0.5697], ["O", 0.048, 0.4501, 0.7081], ["O", 0.6141, 0.7698, 0.4667], ["O", 0.9664, 0.7476, 0.8826], ["O", 0.6054, 0.7236, 0.5493], ["Hf", 0.5769, 0.1736, 0.7218], ["O", 0.7459, 0.834, 0.8199], ["O", 0.4617, 0.4506, 0.5889], ["O", 0.6817, 0.5793, 0.6184], ["Zn", 0.1486, 0.4478, 0.7615], ["O", 0.3089, 0.758, 0.4729], ["Zn", 0.513, 0.3469, 0.6332], ["Hf", 0.4476, 0.8213, 0.9053], ["Hf", 0.917, 0.8871, 0.8367], ["O", 0.2831, 0.9938, 0.6321], ["Hf", 0.9115, 0.5523, 0.7357], ["O", 0.7887, 0.5978, 0.9538], ["O", 0.173, 0.1479, 0.5556], ["O", 0.5564, 0.4994, 0.4778], ["Hf", 0.3598, 0.9764, 0.7774], ["Zn", 0.4642, 0.1111, 0.905], ["O", 0.0669, 0.7728, 0.6283], ["Zn", 0.8876, 0.1378, 0.903], ["Zn", 0.0938, 0.4557, 0.5671], ["O", 0.742, 0.2797, 0.4768], ["O", 0.9188, 0.0117, 0.7891], ["O", 0.1001, 0.5881, 0.5305], ["O", 0.4213, 0.9332, 0.5564], ["Zn", 0.4204, 0.1289, 0.4958], ["O", 0.0023, 0.0458, 0.474], ["O", 0.4226, 0.056, 0.7247], ["Zn", 0.3999, 0.8715, 0.6143], ["Hf", 0.5991, 0.4376, 0.7744], ["Hf", 0.8277, 0.0015, 0.7277], ["O", 0.1686, 0.0139, 0.7593], ["O", 0.6584, 0.7663, 0.8999], ["Zn", 0.6029, 0.3505, 0.5132], ["Hf", 0.0432, 0.614, 0.6567], ["Hf", 0.8555, 0.192, 0.7997], ["O", 0.1639, 0.9922, 0.9586], ["O", 0.9266, 0.301, 0.6372], ["Hf", 0.6615, 0.2976, 0.8678], ["O", 0.5288, 0.9084, 0.7881], ["O", 0.3916, 0.9872, 0.9404], ["Hf", 0.8261, 0.4344, 0.6022], ["Hf", 0.0608, 0.2131, 0.607], ["O", 0.0032, 0.6953, 0.7162], ["O", 0.9658, 0.4566, 0.4673], ["Zn", 0.1213, 0.1302, 0.4998], ["O", 0.8587, 0.5354, 0.6726], ["O", 0.193, 0.6012, 0.8401], ["O", 0.4681, 0.6942, 0.7488], ["O", 0.99, 0.7962, 0.9611], ["Hf", 0.4782, 0.8066, 0.5095], ["O", 0.4969, 0.2259, 0.8591], ["O", 0.4512, 0.6899, 0.8587], ["O", 0.0442, 0.4842, 0.8938], ["O", 0.8899, 0.9553, 0.899], ["O", 0.6081, 0.1267, 0.4389], ["Zn", 0.6814, 0.5994, 0.5127], ["Hf", 0.1113, 0.83, 0.7509], ["O", 0.0021, 0.2096, 0.8416], ["Zn", 0.8772, 0.3531, 0.5064], ["O", 0.0009, 0.9393, 0.7064], ["Hf", 0.3524, 0.6512, 0.6988], ["Zn", 0.6382, 0.9889, 0.8322], ["O", 0.7265, 0.3482, 0.8098], ["Hf", 0.1026, 0.8799, 0.9136], ["O", 0.2519, 0.5886, 0.7499], ["O", 0.0241, 0.0431, 0.6201], ["O", 0.7478, 0.1275, 0.8491], ["Zn", 0.8304, 0.2529, 0.6843], ["Zn", 0.1327, 0.0941, 0.8212], ["Zn", 0.4, 0.3865, 0.9138], ["Hf", 0.1118, 0.9232, 0.6553], ["O", 0.0016, 0.7556, 0.7994], ["O", 0.2529, 0.7768, 0.9081], ["O", 0.7587, 0.9121, 0.969], ["O", 0.4944, 0.7385, 0.9586], ["O", 0.8907, 0.3999, 0.9809], ["O", 0.2216, 0.5584, 0.6608], ["Hf", 0.344, 0.6419, 0.8054], ["O", 0.729, 0.1031, 0.6866], ["Zn", 0.2434, 0.659, 0.5192]]}, "structure_after_r2scan": {"lattice_angstrom": [[10.88, 0.0, 0.0], [0.0, 10.88, 0.0], [0.0, 0.0, 31.74]], "sites_fractional": [["Si", 0.9635, 0.9786, 0.4332], ["Si", 0.2861, 0.2681, 0.4258], ["Si", 0.0258, 0.5163, 0.4257], ["Si", 0.2364, 0.7276, 0.4269], ["Si", 0.5204, 0.014, 0.425], ["Si", 0.7189, 0.2288, 0.4297], ["Si", 0.4927, 0.4763, 0.431], ["Si", 0.755, 0.7673, 0.4411], ["Si", 0.1321, 0.3705, 0.3865], ["Si", 0.3786, 0.1214, 0.3829], ["Si", 0.1178, 0.8761, 0.3903], ["Si", 0.3827, 0.6214, 0.3875], ["Si", 0.6276, 0.3748, 0.3852], ["Si", 0.8702, 0.1239, 0.3887], ["Si", 0.6342, 0.8688, 0.3869], ["Si", 0.8701, 0.6293, 0.3899], ["Si", 0.9983, 0.2481, 0.3446], ["Si", 0.2443, 0.9965, 0.3439], ["Si", 0.9975, 0.749, 0.3444], ["Si", 0.254, 0.4999, 0.343], ["Si", 0.5022, 0.251, 0.3415], ["Si", 0.7488, 0.0005, 0.3429], ["Si", 0.5022, 0.7517, 0.3438], ["Si", 0.7539, 0.5029, 0.3438], ["Si", 0.125, 0.125, 0.2999], ["Si", 0.375, 0.375, 0.2999], ["Si", 0.125, 0.625, 0.2999], ["Si", 0.375, 0.875, 0.2999], ["Si", 0.625, 0.125, 0.2999], ["Si", 0.875, 0.375, 0.2999], ["Si", 0.625, 0.625, 0.2999], ["Si", 0.875, 0.875, 0.2999], ["Si", 0.0, 0.0, 0.2571], ["Si", 0.25, 0.25, 0.2571], ["Si", 0.0, 0.5, 0.2571], ["Si", 0.25, 0.75, 0.2571], ["Si", 0.5, 0.0, 0.2571], ["Si", 0.75, 0.25, 0.2571], ["Si", 0.5, 0.5, 0.2571], ["Si", 0.75, 0.75, 0.2571], ["Si", 0.125, 0.375, 0.2142], ["Si", 0.375, 0.125, 0.2142], ["Si", 0.125, 0.875, 0.2142], ["Si", 0.375, 0.625, 0.2142], ["Si", 0.625, 0.375, 0.2142], ["Si", 0.875, 0.125, 0.2142], ["Si", 0.625, 0.875, 0.2142], ["Si", 0.875, 0.625, 0.2142], ["Si", 0.0, 0.25, 0.1714], ["Si", 0.25, 0.0, 0.1714], ["Si", 0.0, 0.75, 0.1714], ["Si", 0.25, 0.5, 0.1714], ["Si", 0.5, 0.25, 0.1714], ["Si", 0.75, 0.0, 0.1714], ["Si", 0.5, 0.75, 0.1714], ["Si", 0.75, 0.5, 0.1714], ["Si", 0.125, 0.125, 0.1285], ["Si", 0.375, 0.375, 0.1285], ["Si", 0.125, 0.625, 0.1285], ["Si", 0.375, 0.875, 0.1285], ["Si", 0.625, 0.125, 0.1285], ["Si", 0.875, 0.375, 0.1285], ["Si", 0.625, 0.625, 0.1285], ["Si", 0.875, 0.875, 0.1285], ["Si", 0.9998, 0.0019, 0.0837], ["Si", 0.2498, 0.2485, 0.0823], ["Si", 0.0055, 0.4952, 0.0855], ["Si", 0.2505, 0.7496, 0.0872], ["Si", 0.4883, 0.0075, 0.0866], ["Si", 0.7516, 0.2529, 0.0824], ["Si", 0.5053, 0.4941, 0.0843], ["Si", 0.7465, 0.7536, 0.0866], ["Si", 0.1245, 0.3698, 0.0368], ["Si", 0.3725, 0.126, 0.0366], ["Si", 0.1425, 0.8872, 0.0444], ["Si", 0.3728, 0.617, 0.0452], ["Si", 0.6313, 0.3825, 0.0356], ["Si", 0.8763, 0.1274, 0.037], ["Si", 0.6092, 0.8766, 0.0475], ["Si", 0.8863, 0.636, 0.0474], ["Si", 0.9769, 0.2756, 0.9898], ["Si", 0.2682, 0.988, 0.9877], ["Si", 0.0378, 0.7372, 0.0074], ["Si", 0.2339, 0.5218, 0.9984], ["Si", 0.5251, 0.2274, 0.995], ["Si", 0.7161, 0.0124, 0.0054], ["Si", 0.4678, 0.7655, 0.0051], ["Si", 0.7882, 0.5077, 0.0009], ["Zn", 0.8548, 0.4596, 0.9173], ["O", 0.4828, 0.2848, 0.768], ["O", 0.2808, 0.4965, 0.9492], ["O", 0.2154, 0.8201, 0.7035], ["Zn", 0.9658, 0.6339, 0.4987], ["Zn", 0.1907, 0.3954, 0.6691], ["O", 0.5086, 0.9606, 0.8885], ["O", 0.7274, 0.8602, 0.7287], ["Hf", 0.3454, 0.2851, 0.817], ["O", 0.4058, 0.4719, 0.8083], ["Hf", 0.6696, 0.5117, 0.6825], ["O", 0.3097, 0.0993, 0.8164], ["Hf", 0.9756, 0.6008, 0.8459], ["O", 0.475, 0.2218, 0.6655], ["O", 0.6991, 0.3581, 0.6411], ["O", 0.6991, 0.1174, 0.7649], ["O", 0.1692, 0.2198, 0.6728], ["O", 0.1988, 0.2935, 0.775], ["O", 0.8548, 0.8828, 0.4472], ["O", 0.8128, 0.6789, 0.4823], ["Hf", 0.5098, 0.6238, 0.5927], ["Zn", 0.1781, 0.6034, 0.9125], ["Hf", 0.6154, 0.7991, 0.772], ["Zn", 0.1007, 0.1877, 0.735], ["O", 0.66, 0.3537, 0.7197], ["O", 0.4695, 0.2543, 0.5354], ["O", 0.0102, 0.2371, 0.9407], ["O", 0.4627, 0.977, 0.4732], ["O", 0.3844, 0.374, 0.4416], ["O", 0.7412, 0.4501, 0.5449], ["O", 0.4733, 0.2644, 0.9478], ["O", 0.6266, 0.1179, 0.9837], ["O", 0.5536, 0.4625, 0.8883], ["O", 0.4347, 0.7168, 0.6421], ["O", 0.963, 0.3297, 0.5603], ["Zn", 0.3281, 0.1279, 0.6745], ["O", 0.3478, 0.8491, 0.9885], ["O", 0.9835, 0.4966, 0.7925], ["Hf", 0.8085, 0.7797, 0.9343], ["O", 0.2637, 0.197, 0.4714], ["Zn", 0.3405, 0.333, 0.5662], ["O", 0.7234, 0.5727, 0.7438], ["O", 0.7801, 0.3013, 0.908], ["O", 0.9746, 0.5469, 0.6074], ["O", 0.9185, 0.2123, 0.7387], ["O", 0.497, 0.5407, 0.7117], ["Hf", 0.6143, 0.6238, 0.8655], ["O", 0.1273, 0.6266, 0.9877], ["O", 0.1983, 0.3657, 0.6008], ["O", 0.2506, 0.8162, 0.7926], ["O", 0.0831, 0.959, 0.856], ["Zn", 0.0888, 0.3181, 0.8886], ["O", 0.386, 0.6691, 0.545], ["O", 0.2614, 0.3294, 0.873], ["O", 0.5776, 0.6323, 0.8027], ["O", 0.1279, 0.6262, 0.4434], ["O", 0.7943, 0.5575, 0.8607], ["Zn", 0.2928, 0.0369, 0.5709], ["O", 0.0503, 0.4612, 0.7089], ["O", 0.6132, 0.7678, 0.4676], ["O", 0.9445, 0.7532, 0.8837], ["O", 0.6038, 0.7256, 0.5504], ["Hf", 0.5701, 0.181, 0.7221], ["O", 0.7311, 0.848, 0.8209], ["O", 0.4606, 0.4469, 0.5915], ["O", 0.6683, 0.5807, 0.6227], ["Zn", 0.1513, 0.4566, 0.7617], ["O", 0.3098, 0.7642, 0.4719], ["Zn", 0.5342, 0.3237, 0.6245], ["Hf", 0.4098, 0.834, 0.9179], ["Hf", 0.9022, 0.8977, 0.839], ["O", 0.2829, 0.9911, 0.6337], ["Hf", 0.9086, 0.557, 0.7389], ["O", 0.7798, 0.5926, 0.9564], ["O", 0.1853, 0.1584, 0.5566], ["O", 0.5557, 0.5006, 0.4779], ["Hf", 0.3517, 0.9687, 0.774], ["Zn", 0.442, 0.1192, 0.9078], ["O", 0.065, 0.7782, 0.6312], ["Zn", 0.8773, 0.1482, 0.9024], ["Zn", 0.0907, 0.4713, 0.5673], ["O", 0.7452, 0.2829, 0.4776], ["O", 0.9067, 0.0182, 0.7894], ["O", 0.0924, 0.6154, 0.5359], ["O", 0.4153, 0.9231, 0.5593], ["Zn", 0.4257, 0.1391, 0.4943], ["O", 0.0105, 0.0391, 0.4767], ["O", 0.4167, 0.0635, 0.7242], ["Zn", 0.398, 0.8657, 0.6171], ["Hf", 0.5691, 0.455, 0.7702], ["Hf", 0.821, 0.0127, 0.7275], ["O", 0.1571, 0.0214, 0.759], ["O", 0.6713, 0.7649, 0.8964], ["Zn", 0.6047, 0.3536, 0.5127], ["Hf", 0.0436, 0.6197, 0.6601], ["Hf", 0.8393, 0.202, 0.8004], ["O", 0.132, 0.005, 0.9632], ["O", 0.9281, 0.3051, 0.6386], ["Hf", 0.6459, 0.31, 0.8668], ["O", 0.5191, 0.9398, 0.7973], ["O", 0.3427, 0.0099, 0.9403], ["Hf", 0.8278, 0.4384, 0.6032], ["Hf", 0.0629, 0.2225, 0.6075], ["O", 0.9963, 0.7028, 0.7183], ["O", 0.9786, 0.4616, 0.4713], ["Zn", 0.1275, 0.1303, 0.5006], ["O", 0.8534, 0.5371, 0.6758], ["O", 0.1744, 0.6068, 0.8467], ["O", 0.4496, 0.7844, 0.7407], ["O", 0.9847, 0.7921, 0.9623], ["Hf", 0.4772, 0.806, 0.5086], ["O", 0.4868, 0.225, 0.8596], ["O", 0.4288, 0.705, 0.8667], ["O", 0.0239, 0.4917, 0.8965], ["O", 0.8868, 0.9654, 0.9019], ["O", 0.6072, 0.1305, 0.4417], ["Zn", 0.677, 0.6058, 0.5106], ["Hf", 0.0939, 0.8411, 0.754], ["O", 0.9893, 0.215, 0.8424], ["Zn", 0.8768, 0.3608, 0.5067], ["O", 0.9903, 0.9472, 0.7063], ["Hf", 0.3505, 0.6708, 0.7046], ["Zn", 0.6234, 0.9908, 0.8453], ["O", 0.7053, 0.3559, 0.8087], ["Hf", 0.0791, 0.9001, 0.9166], ["O", 0.2607, 0.5977, 0.7547], ["O", 0.0303, 0.0512, 0.6195], ["O", 0.7374, 0.1325, 0.8499], ["Zn", 0.8236, 0.2596, 0.6847], ["Zn", 0.1244, 0.0977, 0.8213], ["Zn", 0.389, 0.3921, 0.9147], ["Hf", 0.1078, 0.9292, 0.6569], ["O", 0.9834, 0.7611, 0.8015], ["O", 0.2217, 0.7823, 0.9135], ["O", 0.7532, 0.9109, 0.9703], ["O", 0.5131, 0.7294, 0.9575], ["O", 0.8836, 0.3982, 0.9833], ["O", 0.2229, 0.5691, 0.6646], ["Hf", 0.3218, 0.6481, 0.8164], ["O", 0.7228, 0.1101, 0.6857], ["Zn", 0.2389, 0.6621, 0.5158]]}, "definitions": "The barrier for holes is the channel's valence edge less the insulator's, and that for electrons is the insulator's conduction edge less the channel's. By our own rule, the glass's valence edge passes over one filled level for every 20 anions, which in oxides usually puts it 0.2 to 0.7 eV under the highest, and with nitrogen can put it further. Its conduction edge passes over up to as many empty levels that are spread over fewer than ten atoms.", "run_times": ["r²SCAN and HSE06 on the channel's crystal in our DFT code (8 atoms): 26 s on 16 vCPUs (Intel Xeon).", "melt, quench and vibrations of the glass with PET-MAD, 6 runs (115 atoms): 2,592 to 3,859 s each on 4 vCPUs (AMD EPYC).", "r²SCAN relaxation of the glass in our DFT code, 6 runs (115 atoms): 152 to 586 s each on 16 vCPUs (AMD EPYC, Intel Xeon).", "levels of the glass in our DFT code, once with HSE06 and twice with dielectric-dependent PBE0, 6 runs (115 atoms): 566 to 1,072 s each on 16 vCPUs (AMD EPYC, Intel Xeon).", "melt and quench of the insulator on the channel with PET-MAD, 10 runs (229 atoms): 698 to 1,132 s each on 16 vCPUs (AMD EPYC, Intel Xeon).", "r²SCAN relaxation of the stack in our DFT code, 10 runs (229 atoms): 133 to 486 s each on 16 vCPUs (AMD EPYC, Intel Xeon)."]}